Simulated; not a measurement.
{"formula": "Mn2InGaO6", "space_group": "R3", "property": "refractive index and optical absorption", "method": {"name": "r²SCAN+U by independent particles, moved to HSE06's gap, without excitons, local fields, phonons or spin–orbit coupling", "program": "dft", "known_error": "We have no test on magnets, and in our tests on 54 other crystals with direct gaps over 1.2 eV, it missed the refractive index measured below the gap by 3% on average."}, "notes": ["In a magnet one shift for all transitions is crude, and those within an ion's own shell, which colour many such crystals, are missing.", "Spin–orbit coupling, which is left out, may change the gap and this spectrum.", "The onsets share the error of HSE06's gap. In our tests on 44 magnetic insulators of 3d metals, HSE06 missed the measured gap, mostly an edge of absorption, by 0.7 eV on average, and was usually too wide.", "Coordinates of k are in the reciprocal axes of the conventional cell.", "The remaining notes are on the crystal's structure and ground state.", "In our tests on oxides, the gap in r²SCAN with a U missed measured ones by 0.5 eV on average, and was about as often too wide as too narrow.", "r²SCAN+U can choose the wrong magnetic order, or give one to a crystal that really has none."], "structure": {"cell": {"a": 5.135, "c": 14.094}, "sites": [["Mn", "3a", 0, 0, 0], ["Mn", "3a", 0, 0, 0.4833], ["In", "3a", 0, 0, 0.2065], ["Ga", "3a", 0, 0, 0.6916], ["O", "9b", 0.0112, 0.628, 0.264], ["O", "9b", 0.0435, 0.3612, 0.7523]], "relaxed_in": "r²SCAN+U (U = 1.7 eV on Mn)", "starting_structure": "a calculated one from the Alexandria database"}, "values": {"refractive_index_at_long_wavelengths": 2.52, "electronic_permittivity": 6.35, "refractive_index_at_589_nm": 3.67, "refractive_index_at_589_nm_by_polarisation": {"across c": 3.54, "along c": 3.94}, "birefringence_at_long_wavelengths": 0.001, "birefringence_at_589_nm": 0.408, "abbe_number": null, "onset_of_direct_absorption_at_1_per_μm_eV": 1.85, "onset_above_band_gap_eV": 0.16, "onset_of_direct_absorption_at_10_per_μm_eV": 1.99, "direct_absorption_at_589_nm_per_μm": 22, "efficiency_of_an_ideal_solar_cell_0.5_μm_thick_by_direct_absorption_percent": 23.2}, "ground_state": {"method": "r²SCAN+U", "program": "dft", "energy_above_hull_meV_per_atom": 48, "magnetic_order": "ferromagnetic"}, "notes_on_the_results": {"notes": ["Every transition is moved up by 0.86 eV, which makes the least direct gap 1.84 eV, as in HSE06. The band gap in HSE06 is 1.69 eV, and without phonons nothing is absorbed between the two.", "The transition across r²SCAN+U's least direct gap, at the zone-boundary point k = (0.5, 0, 0.5), is weak: its Kane energy 2|p|²/m is 0.32 eV, as a mean over polarisations (0.41 across c and 0.15 along c). The first transition at that point whose mean Kane energy is 1 eV or more lies 0.31 eV higher.", "The polarisations' onsets lie close together: their spread, from where one reaches 1 per μm to where all do, is 0.03 eV.", "Up to 9 eV, the mean ε₂, smoothed, has peaks of 10 at 2.3 eV, 3.1 at 4.1 eV and 4.1 at 6.3 eV.", "Light of 589 nm lies above the direct gap, so the index there is the real part of a complex one, which we haven't tested and which can change fast with the wavelength. The mean index doesn't rise from 656 nm to 486, where it is 3.45 and 1.94, so it has no Abbe number.", "Sunlight (AM1.5G) offers 22.6 mA/cm² above the band gap of 1.69 eV, of which a film 500 nm thick on a mirror, with no reflection at its front, absorbs 18.1 by direct transitions. With only the radiative loss of a perfect absorber with that gap, a film's efficiency would be 23.2%."]}, "run_times": {"this_property": ["HSE06 single point with band energies (10 atoms, 4×4×4 k-mesh, bands at 2 k-points, spin-polarised): 55 s on 16 vCPUs (AMD EPYC).", "r²SCAN+U single point with independent-particle optics, 2 runs (10 atoms, 8×8×8 k-mesh, spin-polarised): 40 s (1 k-point for the optics, 23 empty bands) and 5.2 min (36 empty bands) on 16 vCPUs (AMD EPYC).", "Together these used 1.8 vCPU-hours."]}}